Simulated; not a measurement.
{"formula": "Sr2ZnN2", "space_group": "I4/mmm", "property": "point defect", "of": {"defect": "Sr vacancy"}, "method": {"name": "r²SCAN supercell at one k-point, searched from several starting structures in PBEsol, corrected for its size, and set against HSE06's band edges", "program": "VASP 6.6.1, with our DFT code for the band edges and the permittivity, and pydefect 0.10.1 for the correction", "known_error": "This sort of defect wasn't checked systematically, but donors' levels deeper than 0.1 eV were 0.4 eV from measured ones on average, and anion vacancies' 0.6 eV; formation energies were 0.5 eV off for Schottky and Frenkel pairs, nearly all in halides, and a like calculation of neutral oxygen vacancies was 0.8 eV off."}, "notes": ["At a charge of 0 or above, the vacancy's holes can bond the anions around it in many ways. So further starting structures brought those anions together, or moved one towards the empty site. The most promising new structures, if any, were also relaxed in r²SCAN, and count where it finds them clearly lower. A still lower one isn't ruled out.", "N₂ is taken as no richer than at 1000 K and 1 bar, and all else is at 0 K.", "Only the nearest neighbours are listed, so longer bonds may be left out.", "The remaining notes are on the crystal's structure and ground state.", "The gap in r²SCAN is typically 20 to 30% too narrow, by our tests."], "caution": "Some of these results are doubtful; see the notes after them.", "structure": {"cell": {"a": 3.853, "c": 12.773}, "sites": [["Sr", "4e", 0, 0, 0.3415], ["Zn", "2a", 0, 0, 0], ["N", "4e", 0, 0, 0.1425]], "relaxed_in": "r²SCAN", "starting_structure": "a measured one from the Crystallography Open Database"}, "values": {"host_band_gap_eV": 1.67, "stable_charges": null, "transition_levels": [{"charges": "-1/-2", "above_valence_band_eV": null, "below_conduction_band_eV": null}], "formation_energy_with_fermi_level_at_valence_band_top_eV": {"+2": 3.2, "-1": null, "-2": 5.78}, "formation_energy_with_fermi_level_in_mid_gap_eV": 4.11, "growth_for_these_energies": {"favours_the_defect": "most", "chemical_potentials_from_elements_at_0_K_eV": {"Sr": -0.69}, "in_equilibrium_with": ["N₂ gas at 1000 K and 1 bar", "solid Sr₄Zn₅₁ from the Materials Project"]}, "opposite_growth": {"chemical_potentials_from_elements_at_0_K_eV": {"Sr": -0.36}, "in_equilibrium_with": ["solid Sr₂N from the Materials Project", "solid SrZn₅ from the Materials Project"], "adds_to_formation_energy_eV": 0.33}}, "ground_state": {"method": "r²SCAN", "program": "our DFT code", "energy_above_hull_meV_per_atom": 0, "magnetic_order": "none"}, "notes_on_the_results": {"notes": ["Charges from +2 to −2 were calculated, in a supercell of 60 atoms whose images lie 10.9 Å apart. There, at one mean-value k-point, away from Γ, VASP relaxed 19 defect structures with PBEsol, and then, with r²SCAN, the best at each charge that the defect held. A relaxation stops, often at its first step in the second functional, once it is predicted to gain under 4 meV more in the first or 8 meV in the second, and that gain is counted. One that runs out of steps may have up to 50 meV left. The size correction (after Kumagai and Oba) uses a static permittivity of 15.4.", "Aligned by the mean electrostatic potential, HSE06's valence-band top lies 0.50 eV below r²SCAN's, and its conduction-band bottom 0.04 eV above r²SCAN's, whose gap is 1.13 eV with the supercell's settings. Unless it is said below, a deep level stays put while those edges move, so its depth changes by that edge's shift.", "The level (−1/−2) isn't settled: at a charge of −1, the search for a trapped hole found only one that has at most a quarter of its orbital on any one atom, and whose depth this method can't give. Such a carrier can still be a small polaron that one atom shares with its neighbours. By r²SCAN or r²SCAN+rVV10, with the self-interaction taken out, most that we examined had over two thirds of their orbital on seven atoms. Whatever that state's energy, the charges 0 and −2 cross 0.35 eV above the valence-band top and 1.33 eV below the conduction-band bottom.", "At a charge of −2, its 5 nearest N (at first 2.54 to 2.73 Å away) move about 0.2 Å outwards. At a charge of +2, one N atom nearby moves 2.6 Å, into the empty site, and then has 2 N at 1.31 Å.", "At a charge of 0 it or the atoms near it can rearrange, but the best such structure that was found misses being stable by 0.60 eV where it comes nearest: one N atom nearby moves 2.9 Å, into the empty site, and then has 1 N at 1.24 Å.", "The following capture's numbers are only for information, and aren't settled, since the energy of one of its two charges isn't. At a charge of +1 the defect can capture a hole from the valence-band top, which frees 0.97 eV. The atoms then move, by 1.6 amu^½ Å in mass-weighted distance, and give 0.37 eV to phonons, so the emission peaks at 0.60 eV. Of that relaxation, 0.15 eV is the correction for the cell's size, mostly for the ions' polarisation beyond it. The motion and its forces are only those within the cell. By the forces that set off that motion, the phonons' mean energy is 81 meV, and so the Huang–Rhys factor is 4.5. That makes the band 0.41 eV wide at half its height in the cold, and 0.42 eV at 300 K. The two states' parabolas cross 0.25 eV up, which is the classical barrier to capture without light. Any error in HSE06's gap passes into these energies. This capture is at the level (+2/+1), 0.97 eV above the valence-band top and 0.70 eV below the conduction-band bottom. That isn't among the levels above, since the state at a charge of +1 misses being stable by 0.32 eV where it comes nearest. In that state, with one unpaired electron and 35% of the atoms' spin on one N, one N atom nearby moves 2.6 Å, into the empty site, and then has 2 N at 1.35 Å.", "These further numbers aren't settled. A state at a charge of −1 isn't counted, since a carrier might trap itself more deeply. If it is counted, then by r²SCAN's own states, at +2, +1, 0, −1 and −2, (−1/−2) lies 0.57 eV inside the valence band, and (+2/−2) lies 0.65 eV above the valence-band top. At a charge of −1 the search for a trapped hole found one that is bound by 0.60 eV, but only 22% of it lies on its leading atom. The distortion that traps the hole costs 0.36 eV, so that its light would peak at 0.71 eV.", "With the Fermi level at the valence-band top, Zn on Sr's site and a distant vacancy of Zn together cost 1.2 eV less, so there this vacancy may turn into such a pair. Whether a charge more positive than −1 is stable isn't known, since that turns on an energy that this method can't give.", "These numbers aren't settled, and are only for information. The charges that came out stable are +2 and −2. With the Fermi level at the valence-band top, the formation energy came out at 4.17 eV at a charge of +1, 5.09 eV at 0 and 5.53 eV or less at −1. A bound isn't a run's energy, but that of the next charge with a weakly bound carrier added. Counted from the valence-band top, the runs put the level (+2/−2) at 0.65 eV."]}, "run_times": {"this_property": ["Our DFT code, r²SCAN single point (5 atoms, 100 k-points): 5 s on 4 vCPUs (AMD EPYC).", "Our DFT code, HSE06 single point with band energies (5 atoms, 147 k-points, bands at 3 k-points): 39 s on 16 vCPUs (AMD EPYC).", "Our DFT code, r²SCAN single point with band energies (5 atoms, 243 k-points, bands at 4 k-points): 7 s on 4 vCPUs (AMD EPYC).", "Our DFT code, r²SCAN DFPT Γ-point phonons, permittivity and Born charges with their ground state (5 atoms, 243 k-points, further k-points of its own for the field's response): 18 s on 16 vCPUs (AMD EPYC).", "pydefect, finite-size charge corrections, 24 runs: 2 to 3 s each on 4 vCPUs, summing to 54 s.", "Its runs, timed or not, include those on the perfect crystal, and any on an element, but not those behind its hull of competing phases."]}}